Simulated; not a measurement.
{"title": "A matched pair for the selective deposition of Mo: Mo(CO)₆, with no inhibitor, on oxidised TiN and on SiO₂", "precursor": "Mo(CO)₆ [hexacarbonylmolybdenum]", "co-reactant": "H₂ [hydrogen]", "series": ["Selective deposition: Mo(CO)₆ [hexacarbonylmolybdenum], with no inhibitor, on two surfaces. The first is each member in turn, and the second is amorphous SiO₂ with 4.1 OH per nm²", "Selective deposition: each precursor, with no inhibitor, on two surfaces. The first is TiN(111), with a full layer of O in the places of the next N, and H on one O in three, and the second is amorphous SiO₂ with 4.1 OH per nm²"], "method": "Plane-wave PAW DFT, on periodic slabs. Learned potentials quenched any glass and proposed the poses and paths, and r²SCAN+rVV10 refined the lowest, so it gives the structures, bond lengths and charges. The other functionals' energies are single points on those structures, with hybrids only where the slab has a gap. A lower pose or path may exist, and only a few sorts of first reaction were searched.", "known_errors": "Such calculations failed our test of whether they predict a measured selectivity. A kinetic rule, which we fixed beforehand, turned their energies into a call of growth on one surface, on the other, or with no selectivity. It was right for 22 of 50 published cases (44%), where always saying “no selectivity” is right for 25. Of the 25 selective cases it got 6 and had 3 backwards, and it called 9 of the other 25 selective. Where all the functionals agreed it was right for 19 of 38. On 24 further cases it got 11, as does that same guess. This tests the slabs, the energies and that rule together, and says nothing of any one energy's accuracy. The simpler comparisons of rates that are given here weren't tested themselves, and neither they nor the methods' agreement should be read as a forecast of whether or where a film grows. Each surface is one small, ideal patch, which is taken to stay as it is. A rate is that of the most reactive site that was found, however scarce, so a face with few such sites can seem as reactive as one with many. Steps, grain boundaries, dirt, later reactions, the precursor's decomposition in the gas and the growth of nuclei are left out, so a ratio of first steps' rates isn't a film's selectivity. This method's transition states missed our check against measurements: r²SCAN+rVV10 put 18 of 19, mostly of small molecules on silicon and metals, lower against the gas than experiments do, and was off by 0.38 eV on average (76% of their mean size, or 3.7 decades in a rate at 250 °C), and rev-vdW-DF2 by 0.30 eV (59%). A second check judged r²SCAN+rVV10's mean errors by pass marks that we fixed beforehand. Its measurements are mostly of small molecules, and its desorptions mostly of weakly bound ones, near 200 K. The 55 free-energy barriers to desorption from metals were 22% off, mostly too high, which passes, but is no better than guessing one value for all (rev-vdW-DF2 was 30% off, mostly too low, and misses). Without Au and Ag r²SCAN+rVV10's error is 32%, which would miss. The 31 on bare oxides and graphite were 18% off, which passes (rev-vdW-DF2 was 29% off, and misses). The 20 prefactors of desorption were 1.5 decades off, mostly too high, which only just passes, but is no better than guessing one value for all. The 16 free-energy barriers to a first reaction on metals were 26% off, mostly too low, which misses (rev-vdW-DF2 was 26% off, mostly too low, and misses). The 14 free-energy barriers to a layer's decomposition on metals were 51% off, mostly too high, which misses, and is no better than guessing one value for all (rev-vdW-DF2 was 50% off, and misses). The worst was four times too high, in a perfect layer that left its fragments no free site, and 3 more layers gave no value. The 10 chances that a precursor reacts at a collision were 4.2 decades off, too high in 8, which misses, and is no better than guessing one value for all (rev-vdW-DF2 was 4.0 decades off, too high in 8, and misses). About half of those references are our estimates from the dose that saturates a face, whereas the calculation is for its best site. The 12 chances that H₂ or CH₄ reacts at a collision with a metal were 1.6 decades off, too high in 12, which passes (rev-vdW-DF2 was 1.0 decades off, too high in 10, and passes). The 43 full layers' densities were 27% off, which misses. On metals the outcome was right for 42 of 43 molecules that react on heating, and 18 of 27 that leave whole, which misses. Another 5 of its slowest cases hadn't ended. No rate was checked for a precursor of Mo, Ru or Hf, on a native oxide, or for any precursor on a layer. Our oxidised TiN ends in a closed, ordered layer, in which each O is bonded to three Ti, with no terminal OH or open Ti. In r²SCAN+rVV10 at 250 °C, eight inhibitors reacted 3 to 26 decades more slowly on it than on our amorphous TiO₂, so a real, disordered oxide on TiN may be far more reactive. The SiO₂ slab isn't in its lowest form. The values here count from the slab as it was prepared, unless they say otherwise.", "definitions": "Energies are electronic ones, in eV, with no zero-point term. A binding energy, a top and a reaction energy count from the surface and the molecule apart, and are negative where they lie lower. A reaction's top is its highest saddle, or what stands in for one, and its products may lie higher still. Its barrier is that top above the whole molecule's bound state, as it's given. No barrier was searched between that state and the gas or a path's start, so the desorption barrier is taken as the binding's size. A reaction's values are those of the site where its path was followed, and its product may lie lower at another. A table of the fastest reaction's rates takes each method's own fastest at each temperature. A star marks what is bound to the surface, and ·H a molecule or ligand that has taken up a hydrogen.", "rates": {"about": "Rates are by transition-state theory, from each named method's energies on r²SCAN+rVV10's structures, with a value for each temperature. The spread is the range of the methods' logarithms. rev-vdW-DF2 and optB88-vdW are close kin, so their agreement shows little. Gases are ideal, with their translation, rigid rotation, symmetry number and spin. Calculated vibrations are r²SCAN+rVV10's harmonic ones, of the whole molecule and of the surface's light atoms that it engages. A small imaginary one counts as real, and any under 50 cm⁻¹ is raised to that. Estimated vibrations come from a rule of ours, which turns a gas's rigid motions into soft vibrations and is fitted to calculated ones, so their prefactors are only typical ones. On 919 calculated states, most of them outside that fit, it misses the free energy's thermal part by 12% on average (about 13-fold in a rate at 280 °C), and by far more with bulky ligands, so it's shifted to match a like calculated state where there is one. Where H₂ meets a precursor's fragment, the estimate for a top or an added product is instead the median of the like calculated ones, which misses those by 7% on average. Every site is taken to cover 0.2 nm², to match the calculated one, to ignore its neighbours and to trap each molecule that strikes it while it's empty. Desorption follows from that by detailed balance. “At once” marks a constant over kT/h, about 10¹³ s⁻¹, where this theory fails and no spread is given. A reaction's rate is how fast an unreacted site is converted for good, if that were its only reaction. A product can fall back until its by-product leaves, or until a further step uses it up, which is assumed to take a second. Only the time that a site spends unreacted is counted, so a rate can exceed that step's. The rate includes the wait for a molecule, so it can't exceed the collisions, and methods that all reach that limit may still differ on the barrier. Tunnelling, other conformers and a weakly bound molecule's free gliding are left out, so the spread isn't the whole error. These are single steps on an ideal face, and not rates of growth.", "celsius": [150, 250, 350], "pressures_Pa": {"precursor": 10, "co-reactant": 100}}, "surfaces": {"oxidised TiN": {"is": "TiN(111), with a full layer of O in the places of the next N, and H on one O in three", "note": "The full, ordered layer is an idealised ending.", "work_function_eV": {"r²SCAN+rVV10": 3.53}}, "SiO₂": {"is": "amorphous SiO₂ with 4.1 OH per nm²", "note": "This is one patch of 1.5 nm² of one glass, whose sites differ from each other and from other patches'. It has strained small rings, and hollows about 5 Å deep.", "slab's_band_edges_from_the_vacuum_eV": {"r²SCAN+rVV10": {"highest_filled": -8.15, "lowest_empty": -1.93}, "HSE06-D3(BJ)": {"highest_filled": -9.09, "lowest_empty": -1.75}}}}, "precursor_on_the_clean_surfaces": {"oxidised TiN": {"cell": "0.93 nm², 112 atoms before the gas, 3×3 k-points and 540 eV", "whole_molecule": {"held_by": "3 hydrogen bonds between its O and the face's H", "shortest_distances_Å": {"its O to the face's H": 1.97}, "bader_charge_of_the_bound_molecule_e": 0.01, "binding_energy_eV": {"r²SCAN+rVV10": -0.52, "rev-vdW-DF2": -0.45, "optB88-vdW": -0.6, "spread": "0.15 eV (29%)"}, "vibrations": "calculated", "desorption": {"log10_prefactor_per_second_at_250_C": 16.8, "log10_rate_constant_per_second": {"r²SCAN+rVV10": [11.9, 12.9, "at once"], "rev-vdW-DF2": [12.8, "at once", "at once"], "optB88-vdW": [11.0, 12.2, 12.9], "spread": [1.8, null, null]}}}, "fastest_reaction_by_r²SCAN+rVV10_at_250_C": {"equation": "Mo(CO)₆ → Mo(CO)₅* + CO", "doubts": ["Some of these results are doubtful; see the notes after them."], "sort": "loss of its CO to the gas", "lengths_at_its_top_Å": {"Mo–C, parting": 3.42, "Mo–O, forming": 3.8}, "barrier_eV": {"r²SCAN+rVV10": 1.33, "rev-vdW-DF2": 1.37, "optB88-vdW": 1.26, "spread": "0.11 eV (8%)"}, "top_eV": {"r²SCAN+rVV10": 0.8, "rev-vdW-DF2": 0.92, "optB88-vdW": 0.66, "spread": "0.26 eV (32%)"}, "reaction_energy_with_the_by_product_in_the_gas_eV": {"r²SCAN+rVV10": 0.31, "rev-vdW-DF2": 0.49, "optB88-vdW": 0.26, "spread": "0.23 eV (74%)"}, "desorption_barrier_of_the_by_product_eV": {"r²SCAN+rVV10": 0.34, "rev-vdW-DF2": 0.3, "optB88-vdW": 0.38, "spread": "0.08 eV (24%)"}, "vibrations": "calculated", "log10_prefactor_per_second_at_250_C": 13.2, "notes_on_the_results": {"doubts": ["Its saddle is very loose, or another motion's."]}}, "log10_rate_of_the_fastest_reaction_per_site_per_second": {"r²SCAN+rVV10": [-10.1, -8.1, -6.8], "rev-vdW-DF2": [-11.5, -9.3, -7.7], "optB88-vdW": [-8.4, -6.8, -5.6], "spread": [3.1, 2.5, 2.1]}}, "SiO₂": {"cell": "1.45 nm², 101 atoms before the gas, 1×1 k-points and 540 eV", "whole_molecule": {"held_by": "2 hydrogen bonds between its O and the face's H", "shortest_distances_Å": {"its O to the face's H": 1.9}, "bader_charge_of_the_bound_molecule_e": 0.0, "binding_energy_eV": {"r²SCAN+rVV10": -0.76, "rev-vdW-DF2": -0.64, "optB88-vdW": -0.95, "HSE06-D3(BJ)": -0.89, "ωB97M-V": -0.78, "spread": "0.31 eV (41%)"}, "vibrations": "calculated", "desorption": {"log10_prefactor_per_second_at_250_C": 17.6, "log10_rate_constant_per_second": {"r²SCAN+rVV10": [9.9, 11.4, 12.3], "rev-vdW-DF2": [11.3, 12.5, "at once"], "optB88-vdW": [7.5, 9.5, 10.8], "HSE06-D3(BJ)": [8.3, 10.1, 11.3], "ωB97M-V": [9.6, 11.1, 12.2], "spread": [3.8, 3.0, null]}}}, "fastest_reaction_by_r²SCAN+rVV10_at_250_C": {"equation": "Mo(CO)₆ → Mo(CO)₅* + CO", "sort": "loss of its CO to the gas", "lengths_at_its_top_Å": {"Mo–C, parting": 3.02, "Mo–O, forming": 2.88}, "barrier_eV": {"r²SCAN+rVV10": 1.13, "rev-vdW-DF2": 1.16, "optB88-vdW": 1.09, "HSE06-D3(BJ)": 1.14, "ωB97M-V": 0.99, "spread": "0.17 eV (15%)"}, "top_eV": {"r²SCAN+rVV10": 0.37, "rev-vdW-DF2": 0.52, "optB88-vdW": 0.14, "HSE06-D3(BJ)": 0.25, "ωB97M-V": 0.22, "spread": "0.38 eV (103%)"}, "reaction_energy_with_the_by_product_in_the_gas_eV": {"r²SCAN+rVV10": 0.25, "rev-vdW-DF2": 0.41, "optB88-vdW": 0.06, "HSE06-D3(BJ)": 0.16, "ωB97M-V": 0.05, "spread": "0.36 eV (144%)"}, "desorption_barrier_of_the_by_product_eV": {"r²SCAN+rVV10": 0.11, "rev-vdW-DF2": 0.09, "optB88-vdW": 0.14, "HSE06-D3(BJ)": 0.12, "ωB97M-V": 0.11, "spread": "0.05 eV (45%)"}, "vibrations": "calculated", "log10_prefactor_per_second_at_250_C": 13.3}, "log10_rate_of_the_fastest_reaction_per_site_per_second": {"r²SCAN+rVV10": [-5.7, -4.7, -4.0], "rev-vdW-DF2": [-7.4, -6.1, -5.2], "optB88-vdW": [-2.9, -2.5, -2.1], "HSE06-D3(BJ)": [-4.2, -3.5, -3.0], "ωB97M-V": [-3.8, -3.2, -2.7], "spread": [4.5, 3.6, 3.1]}}}, "co_reactant_on_the_clean_surface": {"oxidised TiN": {"cell": "0.93 nm², 112 atoms before the gas, 3×3 k-points and 540 eV", "whole_molecule": {"held_by": "no bond or hydrogen bond, going by distances", "shortest_distances_Å": {"its H to the face's H": 2.23}, "bader_charge_of_the_bound_molecule_e": 0.0, "binding_energy_eV": {"r²SCAN+rVV10": -0.08, "rev-vdW-DF2": -0.08, "optB88-vdW": -0.1, "spread": "0.02 eV"}, "vibrations": "calculated", "desorption": {"log10_prefactor_per_second_at_250_C": 12.7, "log10_rate_constant_per_second": {"r²SCAN+rVV10": [12.8, 12.8, 12.8], "rev-vdW-DF2": [12.8, 12.8, 12.8], "optB88-vdW": [12.6, 12.6, 12.6], "spread": [0.2, 0.2, 0.2]}}}, "fastest_reaction_by_r²SCAN+rVV10_at_250_C": {"equation": "OH* + H₂ → H* + H₂O", "sort": "condensation of its H–H with the face's O–H group", "lengths_at_its_top_Å": {"H–H, parting": 1.14, "H–O, forming": 1.04, "Ti–H, forming": 1.76}, "barrier_eV": {"r²SCAN+rVV10": 2.64, "rev-vdW-DF2": 2.62, "optB88-vdW": 2.71, "spread": "0.09 eV (3%)"}, "top_eV": {"r²SCAN+rVV10": 2.56, "rev-vdW-DF2": 2.54, "optB88-vdW": 2.6, "spread": "0.06 eV (2%)"}, "reaction_energy_with_the_by_product_in_the_gas_eV": {"r²SCAN+rVV10": 1.66, "rev-vdW-DF2": 1.53, "optB88-vdW": 1.62, "spread": "0.13 eV (8%)"}, "desorption_barrier_of_the_by_product_eV": {"r²SCAN+rVV10": 0.65, "rev-vdW-DF2": 0.59, "optB88-vdW": 0.62, "spread": "0.06 eV (9%)"}, "vibrations": "calculated", "log10_prefactor_per_second_at_250_C": 10.5}, "log10_rate_of_the_fastest_reaction_per_site_per_second": {"r²SCAN+rVV10": [-27.7, -21.6, -17.6], "rev-vdW-DF2": [-27.4, -21.4, -17.4], "optB88-vdW": [-28.1, -22.0, -17.9], "spread": [0.7, 0.6, 0.5]}, "other_reactions": [{"equation": "H₂ → H* + H*", "r²SCAN+rVV10": {"top_eV": 2.7, "reaction_energy_eV": 1.2}}]}}, "co_reactant_on_what_the_precursor_leaves_at_250_C": {"oxidised TiN": {"the_fragment": "It's the product of Mo(CO)₆ → Mo(CO)₅* + CO. The fragment is taken as given. By r²SCAN+rVV10 at 250 °C and 10 Pa it forms at 10^-8.1 s⁻¹ for each site. That first reaction has doubts of its own. An atom that is called the face's may be the fragment's.", "cell": "0.93 nm², 123 atoms before the gas, 3×3 k-points and 540 eV", "whole_molecule": {"held_by": "no bond or hydrogen bond, going by distances", "shortest_distances_Å": {"its H to the face's H": 2.2}, "bader_charge_of_the_bound_molecule_e": 0.01, "binding_energy_eV": {"r²SCAN+rVV10": -0.11, "rev-vdW-DF2": -0.11, "optB88-vdW": -0.14, "spread": "0.03 eV (27%)"}, "vibrations": "calculated", "desorption": {"log10_prefactor_per_second_at_250_C": 13.2, "log10_rate_constant_per_second": {"r²SCAN+rVV10": ["at once", 13.0, 13.0], "rev-vdW-DF2": ["at once", "at once", 13.1], "optB88-vdW": [12.6, 12.7, 12.8], "spread": [null, null, 0.3]}}}, "fastest_reaction_by_r²SCAN+rVV10_at_250_C": {"equation": "Mo(CO)₅* + H₂ → Mo(CO)₅(H₂), which leaves the face", "sort": "displacement of the whole fragment from the face", "lengths_at_its_top_Å": {"Mo–O, parting": 3.54, "Mo–H, forming": 2.75}, "barrier_eV": {"r²SCAN+rVV10": 0.89, "rev-vdW-DF2": 0.81, "optB88-vdW": 0.85, "spread": "0.08 eV (9%)"}, "top_eV": {"r²SCAN+rVV10": 0.78, "rev-vdW-DF2": 0.7, "optB88-vdW": 0.71, "spread": "0.08 eV (10%)"}, "reaction_energy_with_the_by_product_in_the_gas_eV": {"r²SCAN+rVV10": 0.78, "rev-vdW-DF2": 0.61, "optB88-vdW": 0.85, "spread": "0.24 eV (31%)"}, "desorption_barrier_of_the_by_product_eV": {"r²SCAN+rVV10": 0.64, "rev-vdW-DF2": 0.53, "optB88-vdW": 0.71, "spread": "0.18 eV (28%)"}, "vibrations": "calculated", "log10_prefactor_per_second_at_250_C": 12.2}, "log10_rate_of_the_fastest_reaction_per_site_per_second": {"r²SCAN+rVV10": [-5.2, -3.2, -1.9], "rev-vdW-DF2": [-4.2, -2.5, -1.3], "optB88-vdW": [-4.4, -2.6, -1.4], "spread": [1.0, 0.7, 0.6]}, "other_reactions": [{"equation": "Mo(CO)₅* + H₂ → MoH(CO)₅* + H*, with that H on an atom that held the fragment", "doubts": ["Some of these results are doubtful; see the notes after them."], "r²SCAN+rVV10": {"top_eV": 0.78}, "notes_on_the_results": {"doubts": ["At 250 °C its product mostly falls back.", "At its path's end the fragment's metal has lost its last bond to the face, which the equation doesn't show.", "Its saddle is very loose, or another motion's."]}}, {"equation": "Mo(CO)₅* + H₂ → Mo(CO)₄(H₂)* + CO", "doubts": ["Some of these results are doubtful; see the notes after them."], "r²SCAN+rVV10": {"top_eV": 1.08, "reaction_energy_with_the_by_product_in_the_gas_eV": 1.06}, "notes_on_the_results": {"doubts": ["Its saddle is very loose, or another motion's."]}}]}, "SiO₂": {"the_fragment": "It's the product of Mo(CO)₆ → Mo(CO)₅* + CO. The fragment is taken as given. By r²SCAN+rVV10 at 250 °C and 10 Pa it forms at 10^-4.7 s⁻¹ for each site. An atom that is called the face's may be the fragment's.", "cell": "1.45 nm², 112 atoms before the gas, 1×1 k-points and 540 eV", "doubts": ["Some of these results are doubtful; see the notes after them."], "whole_molecule": {"held_by": "no bond or hydrogen bond, going by distances", "shortest_distances_Å": {"its H to the face's Si": 3.43}, "bader_charge_of_the_bound_molecule_e": 0.0, "binding_energy_eV": {"r²SCAN+rVV10": -0.07, "rev-vdW-DF2": -0.12, "optB88-vdW": -0.1, "HSE06-D3(BJ)": -0.1, "ωB97M-V": -0.05, "spread": "0.07 eV"}, "vibrations": "calculated", "desorption": {"log10_prefactor_per_second_at_250_C": 11.3, "log10_rate_constant_per_second": {"r²SCAN+rVV10": [11.5, 11.5, 11.5], "rev-vdW-DF2": [10.9, 11.0, 11.0], "optB88-vdW": [11.2, 11.2, 11.2], "HSE06-D3(BJ)": [11.1, 11.2, 11.2], "ωB97M-V": [11.7, 11.7, 11.6], "spread": [0.8, 0.7, 0.6]}}}, "fastest_reaction_by_r²SCAN+rVV10_at_250_C": {"equation": "Mo(CO)₅* + H₂ → Mo(CO)₅(H₂), which leaves the face", "sort": "displacement of the whole fragment from the face", "lengths_at_its_top_Å": {"Mo–O, parting": 3.05, "Mo–H, forming": 2.65}, "barrier_eV": {"r²SCAN+rVV10": 0.42, "rev-vdW-DF2": 0.44, "optB88-vdW": 0.45, "HSE06-D3(BJ)": 0.39, "ωB97M-V": 0.41, "spread": "0.06 eV (14%)"}, "top_eV": {"r²SCAN+rVV10": 0.35, "rev-vdW-DF2": 0.31, "optB88-vdW": 0.36, "HSE06-D3(BJ)": 0.29, "ωB97M-V": 0.36, "spread": "0.07 eV (20%)"}, "reaction_energy_with_the_by_product_in_the_gas_eV": {"r²SCAN+rVV10": 0.83, "rev-vdW-DF2": 0.69, "optB88-vdW": 1.06, "HSE06-D3(BJ)": 0.88, "ωB97M-V": 0.79, "spread": "0.37 eV (45%)"}, "desorption_barrier_of_the_by_product_eV": {"r²SCAN+rVV10": 0.82, "rev-vdW-DF2": 0.72, "optB88-vdW": 0.97, "HSE06-D3(BJ)": 0.97, "ωB97M-V": 0.81, "spread": "0.25 eV (30%)"}, "vibrations": "calculated", "log10_prefactor_per_second_at_250_C": 10.7}, "log10_rate_of_the_fastest_reaction_per_site_per_second": {"r²SCAN+rVV10": [0.0, 1.2, 1.9], "rev-vdW-DF2": [0.7, 1.6, 2.2], "optB88-vdW": [-2.5, -0.1, 1.4], "HSE06-D3(BJ)": [-0.3, 1.5, 2.3], "ωB97M-V": [0.1, 1.2, 1.9], "spread": [3.2, 1.7, 0.9]}, "other_reactions": [{"equation": "Mo(CO)₅* + H₂ → Mo(CO)₄(H₂)* + CO", "doubts": ["Some of these results are doubtful; see the notes after them."], "r²SCAN+rVV10": {"top_eV": 1.08, "reaction_energy_with_the_by_product_in_the_gas_eV": 0.98}, "notes_on_the_results": {"doubts": ["Its saddle is DFT's version of a proposed path's top, and wasn't joined to the reactants and the product, so a higher one may lie on the way."]}}], "notes_on_the_results": {"doubts": ["D3's coefficients for Mo switch near these structures, by a step of about 0.08 eV for each such atom, so HSE06-D3(BJ)'s values are less sure."]}}}, "comparison": {"about": "These are calculated steps on ideal slabs, and no forecast of whether or where a film grows, even where the methods agree. A rule that we built on such steps called 22 of 50 published cases of selective deposition rightly (44%), where always saying “no selectivity” gets 25. What follows comes from the same states as the rates above. The precursor's uptake is how often an empty site gains it for at least a second. Where the bound molecule stays that long, every collision is assumed to count, less any that a calculated saddle before that state turns back. Otherwise it's the collisions times the chance of its likeliest reaction that leaves its central atom there. It has a range where a product can fall back or carry that atom off, or where the whole molecule, if it ignored its neighbours, would fill most sites but leaves within a second, as the further step that uses that state up takes a second or no time. Where r²SCAN+rVV10 has a by-product leave within that second, its calculated exit is the further step, and gives no range.", "log10_of_the_precursor's_uptake_on_oxidised TiN_over_that_on_SiO₂": {"r²SCAN+rVV10": [-4.4, -3.4, -2.8], "rev-vdW-DF2": [-4.0, -3.1, -2.5], "optB88-vdW": [-5.5, -4.3, -3.5], "spread": [1.5, 1.2, 1.0]}, "at_250_C": "By r²SCAN+rVV10, on oxidised TiN the precursor is taken up by reacting (Mo(CO)₆ → Mo(CO)₅* + CO), at about 10^-8 s⁻¹. On oxidised TiN that reaction may have an easier way than the one that is given, so the rate may be too low. On SiO₂ the precursor is taken up by reacting (Mo(CO)₆ → Mo(CO)₅* + CO), at about 10^-5 s⁻¹. Its calculated uptake is at least tenfold faster on SiO₂ by all 3 methods. It's under 10^-4 s⁻¹ on both by r²SCAN+rVV10 and rev-vdW-DF2."}, "run_times": {"about": "Measured hours of all the calculations that this pair draws on, most of which other records share. A card is a GPU.", "programs": ["dft", "dft", "PET-MAD-S 1.6.0", "simple-dftd3 1.7"], "r²SCAN+rVV10": {"core_hours": 1341.68}, "rev-vdW-DF2": {"core_hours": 57.09}, "optB88-vdW": {"core_hours": 74.63}, "HSE06-D3(BJ)": {"core_hours": 7.72, "card_hours": 0.04}, "ωB97M-V": {"core_hours": 40.62, "card_hours": 0.08}, "searches, and other runs": {"core_hours": 233.71, "card_hours": 0.11}}}